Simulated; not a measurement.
{"formula": "CePO4", "space_group": "P2_1/c", "property": "the elastic constants, and the bulk, shear and Young's moduli", "method": {"name": "small strains, starting from the crystal as relaxed in optB88-vdW", "program": "VASP 6.6.1", "run_in": "optB88-vdW", "as_run": ["VASP strained the relaxed crystal, in optB88-vdW."], "in_general": "The cell is strained slightly along each independent direction, its atoms are relaxed, and the elastic constants are read from the stresses, in the ground state's own method and magnetic order. The moduli are Hill's means for a dense polycrystal at 0 K. They say how a perfect crystal gives at first, and nothing of when it yields or breaks. Our DFT code, VASP or ABINIT gives the forces and stresses, and our own scripts fit the constants to them. Outside our DFT code they also relax the atoms, and they correct VASP's stress for its cutoff."}, "notes": ["VASP strained the relaxed crystal, in optB88-vdW."], "values": {"bulk_modulus_in_GPa": null, "shear_modulus_in_GPa": null, "Young's_modulus_in_GPa": null}, "structure": {"cell": {"a": 6.502, "b": 7.053, "c": 8.244, "beta": 126.4}, "sites": [["Ce", "4e", 0.1822, 0.1589, 0.2833], ["P", "4e", 0.3085, 0.6633, 0.1954], ["O", "4e", 0.1165, 0.6675, 0.6173], ["O", "4e", 0.1929, 0.5061, 0.2503], ["O", "4e", 0.3328, 0.6062, 0.0255], ["O", "4e", 0.4148, 0.2136, 0.1266]], "relaxed_in": "optB88-vdW", "starting_structure": "a measured one from the Crystallography Open Database"}, "notes_on_the_results": {"notes": ["Stiffness: no result. A strained cell's calculation didn't finish."]}, "run_times": {"this_calculation": ["The learned potential PET-OMat, finite-difference Hessian to precondition DFT's relaxation, 5 runs (24 atoms): 14 to 18 s each on 4 vCPUs (AMD EPYC), summing to 76 s.", "VASP, optB88-vdW relaxation in a fixed cell for the elastic constants, 4 runs (24 atoms, 448 k-points, spin-polarised): from 88 min (4 steps) to 2.9 h (3 steps) on 32 vCPUs, summing to 7.5 h.", "VASP, optB88-vdW relaxation in a fixed cell for the elastic constants, unfinished (24 atoms, 448 k-points, spin-polarised): 5.0 h on 32 vCPUs (AMD EPYC).", "Together these used 399 vCPU-hours."]}}